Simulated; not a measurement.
{"formula": "RbK2Mn2F7", "space_group": "I4/mmm", "property": "phonon spectrum", "method": {"name": "harmonic phonons by finite displacements in r²SCAN+U", "program": "The DFT code for the forces and phonopy 4.13 for the interpolation, with our own scripts for the force constants and sums", "known_error": "In our tests of r²SCAN on magnetic insulators, mostly with a U, the highest optical frequency at Γ, without any longitudinal shift, was typically 1% from the measured one and at worst 35% (17 crystals), and the entropy, which lacks the spins' part, up to 22% too low (4)."}, "notes": ["The force constants are from frozen waves at 5 distinct wavevectors, on a superlattice that is at least 8 Å across.", "Its magnetic state has less symmetry than its space group, as has any distortion that comes with it, which can split modes, and where it makes two kinds of one named point, the softer is listed.", "The LO–TO splitting is from Born charges and ε∞ found by perturbation theory with PBEsol+U, on the crystal as relaxed in PBEsol+U, with a U of 3.9 eV on Mn, so the longitudinal modes and the highest frequency are less sure than the rest.", "The optical frequencies at Γ are without the shift of the longitudinal modes.", "On a superlattice under 10 Å across the displacements may be off by 5% or more, since it has few of the long waves on which they rest.", "The sums over the modes are given whether or not the crystal survives to each temperature, and leave out anharmonicity, thermal expansion and the spins' part.", "An instability between the calculated wavevectors could be missed, as could a weak one to a uniform strain.", "The Debye temperature is that of a Debye spectrum with the same mean frequency, and can lie far from the usual one, which rests on the sound waves.", "The dispersion's lines are in the reciprocal axes of the conventional cell, and run from Γ up to the wave that doubles the primitive cell. A point with * is interpolated, which is least sure for the lowest branches, and can make a real mode imaginary. At ζ = 0 the longitudinal modes have their shift for that direction. On a superlattice under 10 Å across, a low mode with * can be off by half or more, as one was in our test of HfVGe. The moments make some equivalent directions unlike. Each line is only one of those, and its indices don't say which.", "Wavevectors q are in the reciprocal axes of the conventional cell.", "The remaining notes are on the crystal's structure and ground state.", "In our tests on five chlorides and bromides, the gap in r²SCAN with a U was up to 1.5 eV too narrow. We have tested no fluoride, whose gap may be several eV too narrow.", "r²SCAN+U can choose the wrong magnetic order, or give one to a crystal that really has none."], "structure": {"cell": {"a": 4.213, "c": 21.635}, "sites": [["Rb", "2a", 0, 0, 0], ["K", "4e", 0, 0, 0.1855], ["Mn", "4e", 0, 0, 0.4008], ["F", "2b", 0, 0, 0.5], ["F", "4e", 0, 0, 0.3044], ["F", "8g", 0, 0.5, 0.0986]], "relaxed_in": "r²SCAN+U (U = 1.7 eV on Mn)", "starting_structure": "a calculated one from the Materials Project"}, "values": {"has_imaginary_modes": false, "highest_frequency_cm-1": 492, "optical_frequencies_at_gamma_cm-1": [62, 62, 75, 75, 87, 87, 89, 89, 111, 126, 126, 135, 135, 143, 149, 153, 154, 155, 155, 171, 179, 179, 187, 187, 223, 271, 358, 397, 405, 405, 405, 406, 406], "highest_longitudinal_frequency_at_gamma_cm-1": 473, "frequencies_at_zone_boundary_cm-1": {"q = (1/2, 1/2, 0)": [28, 46, 48, 61, 76, 79, 87, 90, 90, 102, 108, 118, 120, 135, 135, 144, 160, 164, 186, 194, 197, 210, 214, 225, 237, 265, 267, 271, 272, 291, 320, 320, 342, 359, 484, 492], "q = (0, 0, 1)": [28, 28, 48, 48, 67, 80, 80, 82, 82, 92, 94, 94, 124, 125, 125, 135, 135, 149, 154, 155, 155, 167, 179, 179, 187, 187, 194, 258, 270, 377, 405, 405, 406, 406, 435, 436], "q = (1/2, 0, 1/2)": [71, 76, 78, 78, 80, 83, 85, 88, 94, 96, 115, 118, 134, 137, 142, 148, 154, 155, 162, 163, 163, 178, 180, 200, 204, 224, 232, 284, 295, 308, 348, 365, 403, 404, 446, 457]}, "dispersion_cm-1": {"(ζ, 0, 0)": {"ζ = 0": [0, 0, 0, 62, 62, 75, 79, 87, 89, 89, 111, 113, 126, 132, 135, 135, 143, 149, 153, 154, 155, 156, 171, 179, 179, 187, 223, 251, 271, 358, 397, 405, 405, 405, 406, 473], "ζ = 1/2*": [72, 76, 77, 78, 80, 83, 86, 88, 88, 104, 116, 118, 129, 137, 148, 148, 149, 157, 161, 163, 163, 178, 183, 193, 209, 224, 233, 282, 301, 304, 348, 365, 403, 404, 446, 457], "ζ = 1": [28, 28, 48, 48, 67, 80, 80, 82, 82, 92, 94, 94, 124, 125, 125, 135, 135, 149, 154, 155, 155, 167, 179, 179, 187, 187, 194, 258, 270, 377, 405, 405, 406, 406, 435, 436]}, "(ζ, ζ, 0)": {"ζ = 0": [0, 0, 0, 62, 62, 75, 79, 87, 89, 89, 111, 113, 126, 132, 135, 135, 143, 149, 153, 154, 155, 156, 171, 179, 179, 187, 223, 251, 271, 358, 397, 405, 405, 405, 406, 473], "ζ = 1/4*": [60, 62, 72, 72, 75, 88, 90, 93, 98, 103, 107, 116, 122, 127, 132, 136, 159, 163, 171, 177, 179, 183, 194, 202, 212, 220, 240, 244, 268, 315, 358, 366, 370, 371, 479, 479], "ζ = 1/2": [28, 46, 48, 61, 76, 79, 87, 90, 90, 102, 108, 118, 120, 135, 135, 144, 160, 164, 186, 194, 197, 210, 214, 225, 237, 265, 267, 271, 272, 291, 320, 320, 342, 359, 484, 492]}, "(0, 0, ζ)": {"ζ = 0": [0, 0, 0, 62, 62, 75, 75, 87, 87, 89, 89, 113, 126, 126, 135, 135, 143, 149, 154, 155, 155, 171, 176, 179, 179, 187, 187, 253, 271, 397, 405, 405, 405, 406, 406, 447], "ζ = 1/2*": [18, 18, 40, 56, 56, 78, 78, 85, 85, 92, 92, 107, 126, 126, 132, 135, 135, 149, 154, 155, 155, 166, 179, 179, 187, 187, 188, 255, 270, 384, 405, 405, 406, 406, 420, 444], "ζ = 1": [28, 28, 48, 48, 67, 80, 80, 82, 82, 92, 94, 94, 124, 125, 125, 135, 135, 149, 154, 155, 155, 167, 179, 179, 187, 187, 194, 258, 270, 377, 405, 405, 406, 406, 435, 436]}}, "density_of_states": {"bin_width_cm-1": 25, "percent_of_modes": [0, 1, 8, 16, 10, 11, 9, 9, 7, 4, 4, 2, 2, 3, 5, 3, 1, 0, 3, 2]}, "mean_frequency_cm-1": 191, "mean_frequency_by_element_cm-1": {"Rb": 89, "K": 116, "Mn": 215, "F": 220}, "debye_temperature_of_the_mean_frequency_K": 367, "widest_gap_cm-1": 0, "zero_point_energy_meV_per_atom": 35.6, "vibrational_free_energy_meV_per_atom": {"50 K": 35, "100 K": 31, "200 K": 13, "298 K": -16, "600 K": -147, "1000 K": -378}, "vibrational_entropy_J_per_K_mol_atoms": {"50 K": 3.6, "100 K": 11.2, "200 K": 23.7, "298 K": 32.5, "600 K": 49.1, "1000 K": 61.7}, "isochoric_heat_capacity_J_per_K_mol_atoms": {"50 K": 7.3, "100 K": 14.8, "200 K": 20.8, "298 K": 22.8, "600 K": 24.4, "1000 K": 24.7}, "isochoric_specific_heat_at_298_K_J_per_g_K": 0.674, "mean_on_site_force_constant_N_per_m": {"Rb": 44, "K": 37, "Mn": 180, "F": 71}, "rms_displacement_along_one_axis_at_298_K_Å": {"Rb": 0.117, "K": 0.149, "Mn": 0.087, "F": 0.152}, "rms_displacement_along_one_axis_at_0_K_Å": {"Rb": 0.049, "K": 0.066, "Mn": 0.043, "F": 0.076}, "rms_displacement_by_axis_at_298_K_Å": {"Rb": {"c": 0.116, "perpendicular to c": 0.117}, "K": {"c": 0.109, "perpendicular to c": 0.165}, "Mn": {"c": 0.093, "perpendicular to c": 0.084}, "F": {"c": 0.139, "perpendicular to c": 0.158}}}, "ground_state": {"method": "r²SCAN+U", "program": "dft", "energy_above_hull_meV_per_atom": 0, "magnetic_order": "antiferromagnetic"}, "notes_on_the_results": {"notes": ["The zone's boundary is listed only where a wave doubles the cell. The softest mode there has 75% of its kinetic energy on F and 24% on K. F moves furthest.", "The spectrum has no gap wider than 6 cm⁻¹.", "The forces are those of its calculated antiferromagnetic order at 0 K."]}, "run_times": {"this_property": ["r²SCAN+U single point (24 atoms, 36 k-points, spin-polarised): 29 s on 4 vCPUs (AMD EPYC).", "r²SCAN+U single point, 53 runs (spin-polarised): from 14 s (24 atoms, 36 k-points) to 40 s (48 atoms, 18 k-points) on 16 vCPUs, summing to 21 min.", "PBEsol+U single point (24 atoms, 32 k-points, spin-polarised): 15 s on 4 vCPUs (AMD EPYC).", "PBEsol+U single point (24 atoms, 100 k-points, spin-polarised): 14 s on 16 vCPUs (AMD EPYC).", "PBEsol+U relaxation (24 atoms, 32 k-points, spin-polarised, 4 steps): 16 s on 16 vCPUs (AMD EPYC).", "PBEsol+U single point with band energies, 2 runs (24 atoms, 100 k-points, spin-polarised): 20 s (bands at 25 k-points) and 31 s (bands at 75 k-points) on 16 vCPUs (AMD EPYC).", "PBEsol+U DFPT permittivity and Born charges with their ground state (24 atoms, 36 k-points, spin-polarised): 2.8 min on 16 vCPUs (AMD EPYC).", "phonopy, phonon spectrum and thermal properties from given force constants (12 atoms): 4 s on 4 vCPUs (AMD EPYC).", "phonopy, phonon density of states from given force constants (12 atoms): 3 s on 4 vCPUs (AMD EPYC).", "phonopy, phonon dispersion from given force constants (12 atoms): 1 s on 4 vCPUs (AMD EPYC).", "Together these used 6.8 vCPU-hours."]}}